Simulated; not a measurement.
{"material": "amorphous La₀.₆Ga₀.₄O₁.₅ on 4H-SiC", "family": "amorphous insulators on GaN and silicon carbide", "design": {"channel": "4H-SiC", "host": "La", "guest": "Ga", "share": 0.4, "nitrogen": 0}, "what": "one cell of amorphous La₀.₆Ga₀.₄O₁.₅", "formula": "Ga16La24O60", "method": "Quenched from the melt with the learned potential PET-MAD, which also gave the vibrations, and relaxed with its cell in r²SCAN (our DFT code). The gap with vibrations is from one snapshot, so its difference from the gap at rest is noisy. A gap is at Γ. It passes over one filled level for every 20 anions, and up to as many empty ones that are spread over fewer than ten atoms. The optical permittivity is from r²SCAN in VASP.", "check_against_measurements": {"summary": "Barriers for holes were compared with 18 photoemission values from three groups, mostly of simple oxides on GaN. A change of insulator within one group's values was 0.63 eV off, against 1.03 eV for predicting no change, but among the metal oxides alone it was hardly better than predicting no change. Barriers for electrons failed the same check (1.6 eV off, no better than no change), and oxynitrides, the interface's own dipole and the other properties are unchecked.", "properties": {"barrier for holes": {"bar": "missed, with an error in a change of 0.63 eV, where 0.5 was allowed and predicting no change gives 1.03", "least_change_taken_as_resolved": "0.65 eV"}}, "failed": {"barrier for electrons": "an error in a change of 1.63 eV, against a bar of 0.50 and 1.60 for predicting no change"}}, "known_limit": "Against 12 measured cases on GaN and SiC, ten of this method's conduction edges were within about 0.8 eV, as often high as low. MgO's was about 3 eV too low, and that of an oxide of Al and Ti 1.5 eV too high. So a change in the barrier for electrons between insulators was no better than predicting none.", "caveats": ["By our own rule, a cell is partly crystallised if its cations' strongest Bragg peak is over half a perfect crystal's. Glassy ones have 0.15 to 0.4 of it, and some lie between.", "The hybrid's gaps of these glasses can miss those of real films by about 2 eV either way. Silica's is 9.9 eV against a measured 8.9 (Afanas'ev and Stesmans, 2000), and MgO's barriers on GaN are 2.3 eV for holes and 0.1 for electrons, against a measured 1.2 and 2.8 (Supardan and colleagues, 2019)."], "quench_ps": 14.1, "partly_crystallised": false, "density_g_cm3": 5.61, "optical_permittivity_zz": 3.801, "gap_ev": {"r2scan": 3.553, "hse06": 4.572, "dielectric_dependent_pbe0": 5.428, "dielectric_dependent_pbe0_with_vibrations": 5.007}, "cations": {"Ga": {"anions_around": 4.188, "median_bond_angstrom": 1.864}, "La": {"anions_around": 6.625, "median_bond_angstrom": 2.477}}, "largest_force_left_ev_angstrom": 0.035, "structure_from_learned_potential": {"lattice_angstrom": [[11.684, 0.0, 0.0], [0.0, 11.684, 0.0], [0.0, 0.0, 11.684]], "sites_fractional": [["Ga", 0.795, 0.0456, 0.0173], ["O", 0.0899, 0.4592, 0.4183], ["O", 0.9669, 0.7049, 0.8295], ["La", 0.7365, 0.866, 0.7241], ["Ga", 0.3372, 0.2331, 0.3483], ["La", 0.6739, 0.6082, 0.5216], ["La", 0.1267, 0.9114, 0.3928], ["La", 0.5734, 0.1185, 0.1879], ["O", 0.6764, 0.2953, 0.692], ["O", 0.0285, 0.6961, 0.4103], ["O", 0.2152, 0.2685, 0.2479], ["La", 0.2734, 0.0603, 0.6218], ["O", 0.3078, 0.3522, 0.4513], ["La", 0.8288, 0.3516, 0.1007], ["O", 0.0601, 0.9929, 0.5796], ["La", 0.6376, 0.8696, 0.3577], ["La", 0.0625, 0.5286, 0.9187], ["O", 0.6928, 0.2914, 0.2413], ["Ga", 0.2468, 0.4896, 0.4063], ["La", 0.5898, 0.8494, 0.0209], ["O", 0.0075, 0.4759, 0.0943], ["O", 0.6486, 0.7984, 0.5629], ["La", 0.4279, 0.7763, 0.601], ["O", 0.5173, 0.0394, 0.9999], ["La", 0.1037, 0.2452, 0.4493], ["Ga", 0.7742, 0.6703, 0.2043], ["O", 0.3413, 0.0343, 0.8278], ["O", 0.0805, 0.596, 0.6427], ["La", 0.9733, 0.8287, 0.9849], ["Ga", 0.3644, 0.0768, 0.9789], ["Ga", 0.237, 0.5791, 0.6536], ["O", 0.2728, 0.7023, 0.7474], ["La", 0.3478, 0.6542, 0.93], ["O", 0.2889, 0.448, 0.7108], ["Ga", 0.6079, 0.5338, 0.0376], ["Ga", 0.484, 0.982, 0.7772], ["O", 0.1591, 0.224, 0.6378], ["Ga", 0.9304, 0.0729, 0.6119], ["O", 0.3977, 0.7756, 0.0727], ["O", 0.6376, 0.4411, 0.908], ["Ga", 0.6218, 0.5687, 0.8071], ["O", 0.43, 0.2401, 0.7125], ["O", 0.2556, 0.4716, 0.9508], ["O", 0.9107, 0.7217, 0.1488], ["O", 0.2846, 0.1111, 0.4288], ["La", 0.4528, 0.3964, 0.5947], ["La", 0.6144, 0.1234, 0.5717], ["O", 0.5216, 0.8336, 0.8067], ["O", 0.5702, 0.6523, 0.9354], ["O", 0.914, 0.2029, 0.5131], ["O", 0.2736, 0.0175, 0.0931], ["O", 0.5571, 0.2815, 0.4696], ["La", 0.0924, 0.8143, 0.6889], ["O", 0.4972, 0.7407, 0.4183], ["O", 0.4615, 0.9815, 0.6151], ["La", 0.4411, 0.6528, 0.2614], ["Ga", 0.5825, 0.3555, 0.3334], ["O", 0.9153, 0.4703, 0.7985], ["O", 0.2698, 0.5349, 0.2579], ["O", 0.7378, 0.1914, 0.996], ["O", 0.7761, 0.9058, 0.9359], ["O", 0.4822, 0.935, 0.2275], ["O", 0.7888, 0.01, 0.5963], ["O", 0.9548, 0.0426, 0.0142], ["O", 0.899, 0.9105, 0.3793], ["O", 0.621, 0.0588, 0.7726], ["La", 0.5847, 0.2343, 0.8632], ["O", 0.6341, 0.7419, 0.1876], ["Ga", 0.3397, 0.8927, 0.1681], ["Ga", 0.0119, 0.5655, 0.5024], ["O", 0.0605, 0.0797, 0.3224], ["Ga", 0.8917, 0.774, 0.4481], ["O", 0.4688, 0.517, 0.1047], ["Ga", 0.0222, 0.0886, 0.8703], ["O", 0.8731, 0.5207, 0.5651], ["O", 0.5285, 0.5698, 0.6791], ["O", 0.3811, 0.2363, 0.979], ["La", 0.0858, 0.6273, 0.2047], ["O", 0.9325, 0.2296, 0.1996], ["O", 0.7388, 0.0055, 0.1608], ["La", 0.8499, 0.1001, 0.3291], ["O", 0.0693, 0.9422, 0.8355], ["O", 0.7794, 0.69, 0.3669], ["O", 0.4548, 0.2788, 0.2545], ["O", 0.9265, 0.1424, 0.7579], ["La", 0.1004, 0.1472, 0.1364], ["O", 0.7402, 0.642, 0.7369], ["O", 0.6496, 0.0645, 0.3762], ["Ga", 0.8954, 0.611, 0.7153], ["O", 0.5601, 0.5051, 0.3756], ["O", 0.1339, 0.69, 0.0196], ["La", 0.862, 0.3258, 0.6802], ["O", 0.1143, 0.2007, 0.9306], ["O", 0.3066, 0.5914, 0.5113], ["O", 0.2471, 0.8657, 0.5583], ["La", 0.3247, 0.3814, 0.114], ["O", 0.2357, 0.813, 0.2552], ["O", 0.8986, 0.7575, 0.607], ["La", 0.2556, 0.2875, 0.811], ["O", 0.7348, 0.5341, 0.1302]]}, "structure_after_r2scan": {"lattice_angstrom": [[11.633, -0.028, -0.113], [-0.028, 11.861, -0.108], [-0.113, -0.108, 11.605]], "sites_fractional": [["Ga", 0.7927, 0.0509, 0.0152], ["O", 0.0904, 0.462, 0.4134], ["O", 0.9648, 0.7059, 0.8305], ["La", 0.7432, 0.8659, 0.7225], ["Ga", 0.3578, 0.2396, 0.3616], ["La", 0.6776, 0.6089, 0.5223], ["La", 0.1301, 0.9114, 0.393], ["La", 0.5665, 0.1078, 0.2], ["O", 0.6661, 0.2962, 0.6731], ["O", 0.0323, 0.695, 0.4127], ["O", 0.2281, 0.2677, 0.2515], ["La", 0.2765, 0.0663, 0.6203], ["O", 0.3109, 0.3637, 0.4537], ["La", 0.8258, 0.3464, 0.1226], ["O", 0.0647, 0.9936, 0.5814], ["La", 0.6414, 0.8608, 0.3586], ["La", 0.0473, 0.529, 0.9276], ["O", 0.7047, 0.27, 0.2683], ["Ga", 0.2485, 0.4957, 0.4064], ["La", 0.5892, 0.8515, 0.0129], ["O", 0.9948, 0.4749, 0.1043], ["O", 0.647, 0.8065, 0.5588], ["La", 0.4295, 0.7746, 0.5967], ["O", 0.5152, 0.042, 0.0056], ["La", 0.1104, 0.2493, 0.4403], ["Ga", 0.7684, 0.6669, 0.1984], ["O", 0.3441, 0.0285, 0.826], ["O", 0.0819, 0.5944, 0.6472], ["La", 0.9721, 0.8302, 0.9862], ["Ga", 0.3638, 0.0841, 0.9747], ["Ga", 0.2408, 0.5801, 0.6563], ["O", 0.275, 0.7063, 0.749], ["La", 0.338, 0.6458, 0.9303], ["O", 0.3063, 0.4587, 0.7172], ["Ga", 0.5987, 0.537, 0.0341], ["Ga", 0.488, 0.9819, 0.776], ["O", 0.1619, 0.2304, 0.6334], ["Ga", 0.9382, 0.0777, 0.6139], ["O", 0.3901, 0.7877, 0.058], ["O", 0.6217, 0.4453, 0.9001], ["Ga", 0.6187, 0.5756, 0.8031], ["O", 0.4253, 0.238, 0.7169], ["O", 0.2394, 0.4666, 0.9519], ["O", 0.9031, 0.7176, 0.1403], ["O", 0.2822, 0.1205, 0.4306], ["La", 0.4633, 0.3913, 0.5993], ["La", 0.6159, 0.1132, 0.5721], ["O", 0.5358, 0.8383, 0.8014], ["O", 0.5695, 0.6562, 0.9336], ["O", 0.9189, 0.2002, 0.51], ["O", 0.2742, 0.026, 0.0903], ["O", 0.5065, 0.2366, 0.4504], ["La", 0.0966, 0.8156, 0.6888], ["O", 0.5035, 0.7183, 0.4128], ["O", 0.4638, 0.9806, 0.6131], ["La", 0.4198, 0.6787, 0.2463], ["Ga", 0.5861, 0.3319, 0.347], ["O", 0.9132, 0.4695, 0.7906], ["O", 0.2681, 0.5403, 0.2575], ["O", 0.7411, 0.1975, 0.9967], ["O", 0.7759, 0.9102, 0.9343], ["O", 0.4768, 0.9263, 0.234], ["O", 0.7961, 0.0126, 0.6028], ["O", 0.9537, 0.0489, 0.0164], ["O", 0.9014, 0.905, 0.3772], ["O", 0.6217, 0.065, 0.7761], ["La", 0.5816, 0.237, 0.8643], ["O", 0.6308, 0.7414, 0.1795], ["Ga", 0.3351, 0.9008, 0.1582], ["Ga", 0.0152, 0.5648, 0.5028], ["O", 0.0646, 0.0708, 0.3147], ["Ga", 0.8951, 0.7715, 0.4455], ["O", 0.456, 0.5327, 0.0976], ["Ga", 0.0222, 0.0895, 0.8724], ["O", 0.8749, 0.5213, 0.5612], ["O", 0.5286, 0.5757, 0.6709], ["O", 0.3839, 0.2406, 0.9749], ["La", 0.077, 0.6246, 0.21], ["O", 0.9446, 0.2368, 0.2158], ["O", 0.736, 0.0109, 0.1573], ["La", 0.8544, 0.0945, 0.3284], ["O", 0.0564, 0.9413, 0.8344], ["O", 0.7814, 0.6868, 0.3621], ["O", 0.4627, 0.2884, 0.2425], ["O", 0.9344, 0.1546, 0.7578], ["La", 0.1064, 0.1506, 0.1381], ["O", 0.7419, 0.6429, 0.7353], ["O", 0.6558, 0.0518, 0.3796], ["Ga", 0.8975, 0.6108, 0.7123], ["O", 0.5845, 0.4613, 0.4289], ["O", 0.1295, 0.6865, 0.0261], ["La", 0.857, 0.327, 0.6691], ["O", 0.127, 0.1918, 0.9316], ["O", 0.299, 0.6028, 0.5119], ["O", 0.2492, 0.8667, 0.559], ["La", 0.325, 0.3828, 0.1174], ["O", 0.2411, 0.8155, 0.2503], ["O", 0.8998, 0.7555, 0.605], ["La", 0.2528, 0.2969, 0.8087], ["O", 0.7226, 0.527, 0.1345]]}, "run_times": ["r²SCAN and HSE06 on the channel's crystal in our DFT code (8 atoms): 8 s on 16 vCPUs (Intel Xeon).", "melt, quench and vibrations of the glass with PET-MAD, 6 runs (100 atoms): 925 to 2,149 s each on 4 vCPUs (AMD EPYC, Intel Xeon).", "r²SCAN relaxation of the glass in our DFT code, 6 runs (100 atoms): 144 to 600 s each on 16 vCPUs (AMD EPYC).", "levels of the glass in our DFT code, once with HSE06 and twice with dielectric-dependent PBE0, 6 runs (100 atoms): 343 to 1,923 s each on 16 vCPUs (AMD EPYC, Intel Xeon).", "melt and quench of the insulator on the channel with PET-MAD, 10 runs (275 atoms): 836 to 1,544 s each on 16 vCPUs (AMD EPYC, Intel Xeon).", "r²SCAN relaxation of the stack in our DFT code, 10 runs (371 atoms): 251 to 523 s each on 16 vCPUs (AMD EPYC, Intel Xeon)."]}